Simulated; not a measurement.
{"formula": "Ge2P2S6", "space_group": "Pc", "property": "Seebeck coefficient against doping and temperature", "of": {"carriers": "electrons"}, "method": {"name": "Boltzmann equation at a constant relaxation time, on HSE06's bands with spin–orbit coupling, as our own script fitted them to its levels and r²SCAN's", "program": "The DFT code and BoltzTraP2 26.3.1", "known_error": "In our only tests with gaps over 1 eV in r²SCAN, on three oxides and TiCoSb, whose gaps reach 2.2 eV, it fell short of all 14 measured coefficients, typically by a third. Our checks add no k-points between the lines that a note describes, so a value can occasionally be off by several times what they show, above all where many bands cross near an edge, as in a supercell."}, "notes": ["Each mass is that of one parabolic band with as many electrons and the same conductivity or Seebeck coefficient.", "The values without an axis are for grains of all orientations side by side. In so low a symmetry the axes are the conductivity's principal ones, which are found anew at each doping and temperature.", "While one sign of carrier conducts, the coefficient depends on how the relaxation time changes with energy, and not on its length. The second set of values has scattering in proportion to the density of states, which in doped crystals missed measurements by more, nearly always falling short, and sometimes had the wrong sign.", "The highest power factor is sought among the dopings of 10¹⁷ to 10²¹ per cm³ that give the coefficient the carriers' own sign, and leave the Fermi level within 0.5 eV of the gap.", "Doping only moves the Fermi level in the static crystal's bands, which is crude at 10²¹ per cm³. Phonon drag and polarons are left out, and whether the crystal can be so doped or so heated isn't calculated.", "The remaining notes are on the crystal's structure and ground state.", "The gap in r²SCAN+rVV10 is typically 20 to 30% too narrow, by our tests."], "values": {"net_doping_per_cm3": [1e+18, 1e+19, 1e+20, 1e+21], "seebeck_coefficient_microvolt_per_K": {"300 K": [-527, -331, -151, -34], "600 K": [-614, -416, -224, -70], "900 K": [-666, -468, -273, -102]}, "seebeck_coefficient_with_scattering_by_density_of_states_microvolt_per_K": {"300 K": [-464, -271, -110, 19], "600 K": [-562, -364, -176, -4], "900 K": [-610, -412, -217, -33]}, "seebeck_coefficient_by_axis_microvolt_per_K": {"best conducting": {"300 K": [-534, -338, -156, -28], "600 K": [-616, -418, -223, -60], "900 K": [-662, -464, -268, -91]}, "second": {"300 K": [-501, -305, -158, -46], "600 K": [-627, -429, -237, -84], "900 K": [-681, -483, -288, -114]}, "third": {"300 K": [-532, -336, -126, -45], "600 K": [-593, -396, -207, -93], "900 K": [-662, -464, -273, -127]}}, "conductivity_over_relaxation_time_1e18_per_ohm_m_s": {"300 K": [0.036, 0.35, 3.3, 22], "600 K": [0.03, 0.3, 2.9, 20], "900 K": [0.025, 0.25, 2.4, 17]}, "conductivity_over_relaxation_time_by_axis_1e18_per_ohm_m_s": {"best conducting": {"300 K": [0.065, 0.65, 6.3, 43], "600 K": [0.057, 0.57, 5.5, 37], "900 K": [0.046, 0.46, 4.4, 31]}, "second": {"300 K": [0.022, 0.21, 1.9, 16], "600 K": [0.018, 0.18, 1.8, 14], "900 K": [0.016, 0.16, 1.6, 12]}, "third": {"300 K": [0.02, 0.2, 1.8, 8.2], "600 K": [0.015, 0.15, 1.4, 8.4], "900 K": [0.012, 0.11, 1.1, 7.9]}}, "fermi_level_above_the_conduction_band_bottom_eV": {"300 K": [-0.09, -0.03, 0.05, 0.24], "600 K": [-0.24, -0.12, 0.01, 0.22], "900 K": [-0.42, -0.24, -0.06, 0.19]}, "conductivity_mass_in_electron_masses": {"300 K": [0.79, 0.8, 0.85, 1.3], "600 K": [0.93, 0.93, 0.97, 1.4], "900 K": [1.1, 1.1, 1.2, 1.7]}, "seebeck_mass_in_electron_masses": {"300 K": [1.3, 1.3, 1.3, 1.1], "600 K": [1.3, 1.3, 1.3, 1.2], "900 K": [1.3, 1.3, 1.3, 1.2]}, "highest_power_factor_over_relaxation_time_1e10_W_per_m_K2_s": {"300 K": 7.6, "600 K": 16, "900 K": 23}, "doping_at_that_power_factor_per_cm3": {"300 K": 1e+20, "600 K": 2e+20, "900 K": 4e+20}, "seebeck_coefficient_at_that_power_factor_microvolt_per_K": {"300 K": -146, "600 K": -164, "900 K": -172}, "gap_of_these_bands_eV": 2.88}, "structure": {"cell": {"a": 6.398, "b": 7.442, "c": 11.456, "beta": 123.29}, "sites": [["Ge", "2a", 0, 0.0947, 0], ["Ge", "2a", 0.4294, 0.3554, 0.4645], ["P", "2a", 0.8321, 0.1365, 0.2346], ["P", "2a", 0.8292, 0.3556, 0.3659], ["S", "2a", 0.0524, 0.4567, 0.8591], ["S", "2a", 0.2018, 0.0715, 0.3388], ["S", "2a", 0.4757, 0.4519, 0.276], ["S", "2a", 0.649, 0.0689, 0.7574], ["S", "2a", 0.6759, 0.2262, 0.0384], ["S", "2a", 0.9667, 0.2328, 0.5529]], "relaxed_in": "r²SCAN+rVV10", "starting_structure": "a guess, made by putting other elements into another crystal's structure, and relaxing or resizing it with learned potentials"}, "ground_state": {"method": "r²SCAN+rVV10", "program": "dft", "energy_above_hull_meV_per_atom": 19, "magnetic_order": "none"}, "notes_on_the_results": {"notes": ["The bands are r²SCAN's, corrected by a fit to HSE06's own levels at 36 k-points. Near the edges the fit misses a point that is left out of it by about 3 meV, on average.", "The bands have a gap of 2.88 eV, against a gap of 2.37 eV in r²SCAN with spin–orbit coupling.", "Within 0.3 eV of their bottom, the conduction bands have minima at a point near k = (0.5, 0.23, 0) (2 valleys), at a point near k = (0, 0.25, 0) (2 valleys, in one spin–orbit branch, 0.24 eV higher), at Γ (one valley, in one spin–orbit branch, 0.25 eV higher) and at the zone-boundary point k = (0.5, 0.5, 0) (one valley, 0.30 eV higher). Here k is in the reciprocal axes of the conventional cell. Valleys with a barrier of under 15 meV between them count as one. Where the coupling parts the spins, a valley that is named for a point may lie beside it. Where two bands cross, the interpolation can make the crossing look like a valley.", "The sums count the calculated bands' states within 1.2 eV of the band edges, with BoltzTraP2's limit on the Fermi function's argument (fd._FD_XMAX) set to 60. For the second set, our script finds the mean squared velocity at each energy in bins of 0.005 meV, on up to eight randomly shifted k-meshes.", "BoltzTraP2 interpolated the bands from 653 k-points that symmetry leaves distinct, and misses further points near the edges by about 1 meV. The crystal's lattice planes lie up to 9.6 Å apart, so each k-point near a band edge was put on a line of 12 across the zone, at right angles to those planes. As a check, the sums were repeated with lines of half as many, and with a Fourier series that is smoother from one line to the next, each time with other random shifts. That changes the given tables of Seebeck coefficients and conductivities by 1% or less, with a coefficient's size taken as at least 86 μV/K and at most 500."]}, "run_times": {"this_property": ["r²SCAN single point (20 atoms, 24 k-points): 17 s on 4 vCPUs (AMD EPYC).", "r²SCAN single point (20 atoms, 90 k-points): 13 s on 16 vCPUs (AMD EPYC).", "r²SCAN single point with band energies, 2 runs (20 atoms, 24 k-points): 14 s (bands at 33 k-points) and 28 s (bands at 75 k-points) on 16 vCPUs (AMD EPYC).", "r²SCAN single point with band energies (20 atoms, 24 k-points, bands at 9 k-points): 22 s on 4 vCPUs (AMD EPYC).", "r²SCAN+SOC single point with band energies, 7 runs (20 atoms, 24 k-points): from 10 s (bands at 5 k-points) to 3.5 min (bands at 71 k-points) on 16 vCPUs, summing to 8.6 min.", "Gaussian-process model of a hybrid's correction to the bands, 3 runs: 2 to 3 s each on 4 vCPUs (AMD EPYC), summing to 7 s.", "HSE06+SOC single point with band energies, 3 runs (20 atoms, 12 k-points, light settings): from 3.6 min (bands at 9 k-points) to 4.5 min (bands at 12 k-points) on 32 vCPUs (Intel Xeon), summing to 12 min.", "r²SCAN+SOC single point with band energies, 5 runs (20 atoms, 24 k-points): from 1.9 min (bands at 82 k-points) to 5.4 min (bands at 83 k-points) on 16 vCPUs (Intel Xeon), summing to 17 min.", "BoltzTraP2, band interpolation and Boltzmann transport, 3 runs (20 atoms, 32 bands): from 19 s to 33 s (both of those: 653 irreducible k-points) on 4 vCPUs (AMD EPYC), summing to 82 s.", "BoltzTraP2, band interpolation and search for valleys (20 atoms, 32 bands, 248 irreducible k-points): 4 s on 4 vCPUs (AMD EPYC).", "Together these used 14 vCPU-hours."]}}